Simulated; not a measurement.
{"formula": "TiRuAl", "space_group": "Cmcm", "property": "electric field gradients and quadrupole couplings", "method": {"name": "r²SCAN", "program": "dft", "known_error": "In our tests on 74 crystals, 83 quadrupole couplings of various elements lay typically 10% from the measured ones, and within 25% four times in five, though small ones can be far off."}, "notes": ["The gradients are for atoms at rest. Vzz is the tensor's principal value of largest size. A coupling is the size of eQVzz/h, for the isotope's tabulated quadrupole moment Q (Stone, IAEA, INDC(NDS)-0833, 2021)."], "caution": "Some of these results are doubtful; see the notes after them.", "values": {"sites": {"Ti": {"Vzz_1e21_V_per_m2": 0.58, "asymmetry": 0.43, "isotope": "49Ti", "quadrupole_coupling_size_MHz": 3.49, "highest_NQR_line_MHz": 0.734}, "Ru": {"Vzz_1e21_V_per_m2": 0.63, "asymmetry": 0.18, "isotope": "101Ru", "quadrupole_coupling_size_MHz": 6.98, "highest_NQR_line_MHz": 2.08}, "Al": {"Vzz_1e21_V_per_m2": -0.66, "asymmetry": 0.25, "Vzz_axis": "along a", "isotope": "27Al", "quadrupole_coupling_size_MHz": 2.35, "highest_NQR_line_MHz": 0.697}}}, "structure": {"cell": {"a": 4.372, "b": 9.261, "c": 4.347}, "sites": [["Ti", "4c", 0, 0.1012, 0.25], ["Ru", "4c", 0, 0.7495, 0.25], ["Al", "4c", 0, 0.4107, 0.25]], "relaxed_in": "r²SCAN", "starting_structure": "a calculated one from the Alexandria database"}, "ground_state": {"method": "r²SCAN", "program": "dft", "energy_above_hull_meV_per_atom": 76, "magnetic_order": "none"}, "notes_on_the_results": {"notes": ["By Löwdin's projections, Al's p orbital along the axis of Vzz holds 0.88 electrons, and the two across it 0.80 each on average. These counts move charge from anions to cations, so they compare only between sites with like neighbours, and to about 0.03 electron. In our tests an imbalance of under 0.2 electron followed the gradient poorly.", "At Ti and Ru, a coarser mesh of k-points may change the gradient by up to a quarter, or by 0.04 × 10²¹ V/m² where it is small."]}, "run_times": {"this_property": ["r²SCAN single point with electric field gradients (6 atoms, 4,704 k-points): 11 s on 16 vCPUs (AMD EPYC).", "r²SCAN single point with electric field gradients (6 atoms, 2,200 k-points): 44 s on 4 vCPUs (Intel Xeon).", "r²SCAN single point (6 atoms, 1,024 k-points): 26 s on 4 vCPUs (Intel Xeon).", "Together these used 7.6 vCPU-minutes."]}}